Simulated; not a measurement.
{"formula": "BiMgNi2O6", "space_group": "R3", "property": "plasma frequency and Fermi velocity", "method": {"name": "r²SCAN+U (U = 2.4 eV on Ni)", "program": "The DFT code and BoltzTraP2 26.3.1", "known_error": "In our tests on 28 metals, its plasma frequencies missed the measured ones by 13% in the median and were mostly too high, most of all in the magnets Fe and FeSn, at 1.7 and 2.6 times the measured."}, "notes": ["BoltzTraP2 interpolated the bands from 980 irreducible k-points. The sums over the Fermi surface are at 300 K, without spin–orbit coupling. The plasma frequency is Drude's, unscreened. All electrons are taken to have one mean free path λ, which isn't calculated. Correlations that make electrons heavier are left out.", "These figures depend on the U, and this method can leave a real Mott insulator metallic.", "These are the figures of the magnetic order that is given, and can change much with that order.", "The remaining notes are on the crystal's structure and ground state.", "r²SCAN+U can choose the wrong magnetic order, or give one to a crystal that really has none."], "caution": "The crystal's structure or ground state is in some doubt; see the notes after the results.", "structure": {"cell": {"a": 5.181, "c": 13.877}, "sites": [["Bi", "3a", 0, 0, 0], ["Mg", "3a", 0, 0, 0.4981], ["Ni", "3a", 0, 0, 0.2035], ["Ni", "3a", 0, 0, 0.7044], ["O", "9b", 0.0428, 0.6879, 0.7743], ["O", "9b", 0.0483, 0.3585, 0.2738]], "relaxed_in": "r²SCAN+U (U = 2.4 eV on Ni)", "starting_structure": "a calculated one from the Alexandria database"}, "values": {"plasma_frequency_eV": 1.9, "rms_fermi_velocity_1e5_m_per_s": 2.77, "resistivity_times_mean_free_path_1e-16_ohm_m2": 40.1, "lowest_plasma_frequency_eV": 1.75, "highest_plasma_frequency_eV": 2.17, "resistivity_times_mean_free_path_along_best_axis_1e-16_ohm_m2": 33.4, "resistivity_times_mean_free_path_along_worst_axis_1e-16_ohm_m2": 44.6, "spin_polarisation_of_current_percent": 100}, "ground_state": {"method": "r²SCAN+U", "program": "dft", "energy_above_hull_meV_per_atom": 31, "magnetic_order": "ferromagnetic"}, "notes_on_the_results": {"notes": ["The plasma frequency is 1.75 eV in the ab plane and 2.17 along c, with a root mean square of 1.90.", "The resistivity times λ is 44.6 × 10⁻¹⁶ Ω m² in the ab plane and 33.4 along c, with a harmonic mean of 40.1.", "The mean plasma frequency is 1.90 eV for the majority spin and 0.00 eV for the minority spin, which add in squares. In these sums the two spins have 0.19 and 0.00 states per eV and atom. With one relaxation time, the current's spin polarisation is 100%, in favour of the majority spin.", "The remaining notes are on the crystal's structure and ground state.", "The gap depends on the magnetic order: on the k-points of the final runs in r²SCAN+U, an order with opposed spins at +6.6 meV per Ni has a gap of about 0.4 eV, where the given order has none.", "The Ni ions lie on a symmetry axis and, by a rough count from the net moment, may have their d level partly filled, and no run started from a Jahn–Teller distortion that alternates from ion to ion. So r²SCAN+U could have missed a gap that needs such a distortion, or an order of the orbitals or charges.", "The crystal comes out as a metal with its U, which suits insulators: a U favours moments, and an order of charges or orbitals that would open a gap can be missed."]}, "run_times": {"this_property": ["r²SCAN+U single point with band energies, 6 runs (10 atoms, 1,024 k-points, spin-polarised): from 28 s (bands at 125 k-points) to 51 s (bands at 490 k-points) on 16 vCPUs (AMD EPYC), summing to 4.1 min.", "BoltzTraP2, band interpolation and Boltzmann transport, 3 runs (10 atoms, 3 bands): from 4 s (125 irreducible k-points) to 6 s (980 irreducible k-points) on 4 vCPUs (AMD EPYC), summing to 14 s.", "Together these used 66 vCPU-minutes."]}}